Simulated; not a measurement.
{"formula": "RuIn3", "space_group": "P4_2/mnm", "property": "surface energy and band edges", "of": {"face": "(1 1 1)", "termination": "half a plane of In, with In at 0.19 Å beneath it as cut"}, "method": {"name": "r²SCAN on a slab", "program": "dft", "known_error": "In our r²SCAN tests on ten faces, ionisation energies were 0.8 eV too low on average and up to 1.7 (MgO and ZnO), and seven faces' affinities 0.4 eV off on average and up to 1.2; the surface energy is untested."}, "notes": ["The band edges given are the crystal's own.", "The surface stress is rough: in our test on one face of a metal, it went from 0.8 to 1.9 N/m with the mesh and the thickness.", "The cut leaves half of one plane on each side, and a face that ends in a whole plane can have very different values.", "The cut breaks 20.5 In–In (3.08 to 3.45 Å), 11.4 Ru–In (2.65 to 2.78 Å) and 1.1 Ru–Ru (3.10 Å) bonds per nm², for the two new faces together.", "The slab is bare and stoichiometric. A learned potential (PET-OMat) chose its cut and starting positions, from which r²SCAN relaxed it, with its middle held. A reconstruction may have been missed.", "The remaining notes are on the crystal's structure and ground state.", "In an intermetallic compound, boride, carbide or silicide of a transition metal, the gap in r²SCAN can be too wide as well as too narrow."], "caution": "Some of these results are doubtful; see the notes after them.", "values": {"surface_energy_J_per_m2": 1.09, "ionisation_energy_eV": 4.28, "electron_affinity_eV": 3.89, "work_function_eV": 4.08, "gap_at_face_eV": 0.0, "tensile_surface_stress_averaged_over_directions_N_per_m": 1.6, "outer_atoms_move_out_from_slab_middle_A": {"In": -0.09}}, "structure": {"cell": {"a": 7.022, "c": 7.297}, "sites": [["Ru", "4f", 0.156, 0.156, 0], ["In", "4c", 0, 0.5, 0], ["In", "8j", 0.3448, 0.3448, 0.2636]], "relaxed_in": "r²SCAN", "starting_structure": "a calculated one from the Materials Project", "slab": {"atoms": 160, "thickness_A": 20.5, "surface_cell": {"a": 9.93, "b": 17.65, "gamma": 90.0}}}, "ground_state": {"method": "r²SCAN", "program": "dft", "energy_above_hull_meV_per_atom": 0, "magnetic_order": "none"}, "notes_on_the_results": {"notes": ["Relaxing moves In atoms by up to 1.5 Å, so the values are of a face that has rearranged, and may no longer end as it was cut.", "The face has states of its own at the Fermi level. Moments or a larger reconstruction could open a gap and lower the energy.", "HSE06 wasn't run on this slab, and so gives no band edges, but it gives the crystal a gap of 0.56 eV. In our tests on eight semiconductors of Ru or Ir, HSE06's gaps were 0.3 eV wider than measured on average, and r²SCAN's were the nearer in six.", "Another cut of this face gives 1.07 J/m², as the mean of its two sides.", "The remaining notes are on the crystal's structure and ground state.", "The crystal's relaxation began in space group P-4n2 with 16 atoms in the primitive cell, and ended within 0.03 Å of the higher symmetry of space group P4_2/mnm."]}, "run_times": {"this_property": ["The learned potential PET-OMat, first guess at the structure, which DFT may not use (16 atoms): 9 s on 4 vCPUs (AMD EPYC).", "The learned potential PET-OMat, screening and relaxations of candidate slabs, 3 runs (at most 128 atoms): from 63 s (1 face) to 7.2 min (13 faces) on 16 vCPUs (AMD EPYC), summing to 9.9 min.", "r²SCAN single point, 30 runs: from 16 s (32 atoms, 40 k-points) to 8.7 min (160 atoms, 24 k-points, cell with vacuum) on 16 vCPUs, summing to 64 min.", "r²SCAN single point, 6 runs: from 18 s (16 atoms, 80 k-points) to 52 s (32 atoms, 54 k-points) on 4 vCPUs (AMD EPYC), summing to 3.0 min.", "r²SCAN relaxation in a fixed cell, 18 runs (cell with vacuum): from 35 s (32 atoms, 36 k-points, 4 steps) to 9.4 min (160 atoms, 12 k-points, 6 steps) on 16 vCPUs (AMD EPYC), summing to 50 min.", "HSE06 single point with band energies (16 atoms, 54 k-points, bands at 7 k-points): 59 s on 16 vCPUs (AMD EPYC).", "r²SCAN single point with band energies (16 atoms, 54 k-points, bands at 1 k-point): 13 s on 4 vCPUs (AMD EPYC).", "r²SCAN single point with band energies (160 atoms, 24 k-points, bands at 12 k-points, cell with vacuum): 13 min on 16 vCPUs (AMD EPYC).", "HSE06 single point, 3 runs (9 k-points, cell with vacuum): from 10 min (32 atoms) to 2.0 h (48 atoms) on 16 vCPUs (AMD EPYC), summing to 2.4 h.", "HSE06 single point (64 atoms, 6 k-points, cell with vacuum): 1.8 h on 32 vCPUs (AMD EPYC).", "HSE06 single point, unfinished (64 atoms, 6 k-points, cell with vacuum): 5.0 h on 32 vCPUs (Intel Xeon).", "Together these used 294 vCPU-hours.", "These runs were for 6 cuts of its faces together."]}}